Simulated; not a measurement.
{"molecule": "W(CO)4(thf)", "what": "How tetracarbonyl(tetrahydrofuran)tungsten ionises, takes up an electron and breaks into ions, in the gas", "formula": "C8H8O5W", "ligands": {"CO": "carbonyl", "thf": "tetrahydrofuran"}, "about": "Each species is calculated as one molecule in vacuum, in its lowest form found. Molecules are chosen to fill series, and some have never been made.", "series": ["The ions of M(CO)4(thf), in the gas", "The ions of W(CO)4L (L neutral), in the gas", "Ions by the loss of CO from M(CO)4(thf), in the gas", "Ions by the loss of CO from W(CO)4L (L neutral), in the gas", "Ions by the loss of thf from M(CO)4(thf), in the gas", "Ions by the loss of L from W(CO)4L (L neutral), in the gas"], "method": {"program": "PySCF 2.15.1, with density fitting. Our own code converges most of its orbitals, by direct minimisation, moves the atoms, and does some of its sums in a faster order.", "structures": "Relaxed in ωB97X-D3(BJ) and def2-TZVP (def2-SVP on C and H past 12 atoms), with core potentials beyond Kr, and with diffuse s and p functions for an anion. Differences of its forces gave the harmonic vibrations. Hirshfeld's charges and spins rest on spherical, spin-restricted Hartree–Fock atoms in their ground configurations, with fractional fillings.", "search": "A neutral's shapes, conformers and spins were searched with the learned potential OrbMol-v2, and then with DFT. Each ion was relaxed in its likely spins, first in def2-SVP, from the neutral's structure, from forms that the potential proposed and, with up to 8 atoms, from stretched and bent ones. It's the lowest form that any start reached, even if its bonds changed. Other isomers weren't searched for, and may lie lower.", "energies": "Differences of single points on those structures, with all electrons and scalar relativity (X2C), in x2c-TZVPPall with diffuse s, p and d functions (on H, x2c-TZVPall with a diffuse s). Each electronic state is the lowest found in ωB97X-D3(BJ), and the other methods start from it. Open shells are unrestricted, and so is a singlet where that was found to lower it. The main method is ωB97M-V, whose VV10 term is added after convergence, and B2GP-PLYP is a double hybrid. Each species has the spin that is lowest in ωB97M-V, unless all three other functionals put another lower. PBE0, and r²SCAN more so, tend to spread a hole or an extra electron too widely, which makes such ions too stable. An anion counts only if it holds its electron, in ωB97M-V and at its own structure, since the energy of one that doesn't depends on the basis.", "shared_terms": "Every method's value includes the same spin–orbit shift, from two-component X2C with Boettger's screening, in a split-valence basis, with 30% exact and 70% non-collinear Slater exchange, whose spin part is scaled where a transition metal's spin would otherwise change. In tests that scaling itself lowered a state by up to 0.14 eV (2% of an ionisation energy), and which states had it isn't recorded. The shift can also miss much of a degenerate level's lowering, which matters most in small radicals of heavy metals. Adiabatic values and thresholds are for 0 K, with the same unscaled zero-point energies. Vertical ones have none. An affinity is positive where the anion lies below the neutral.", "neutrals_whose_search_was_refined_in_PBE0-D3(BJ)_in_dft": ["W(CO)4(thf)", "CO", "W(CO)4", "THF"]}, "checks_against_measurements": ["On 24 measured vertical ionisation energies of transition metals' compounds (d⁰ and d¹⁰ halides and oxides, metallocenes and two carbonyls), ωB97M-V is off by a mean of 0.22 eV (2.3%), which passes the limit of 5% that was set beforehand, as do its trends. It had no case like this one, so this counts as unchecked.", "On 23 measured adiabatic ionisation energies of transition metals' compounds (small oxides, carbonyls, Cp compounds and three monofluorides), ωB97M-V is off by a mean of 0.22 eV (2.9%), which passes the limit of 5% that was set beforehand, as do its trends. It had no case like this one, so this counts as unchecked.", "On 36 measured adiabatic electron affinities of transition metals' compounds (mostly oxides and carbonyls, with only two halides), ωB97M-V is off by a mean of 0.20 eV (9.8%), which passes the limit of 12% that was set beforehand, as do its trends. It had no case like this one, so this counts as unchecked.", "On 14 measured vertical detachment energies (two thirds of them of metal halides' closed-shell anions), ωB97M-V is off by a mean of 0.13 eV (2.7%), but that is too few to judge. It gave no value for 1 more. Its mean signed error is -2.0%, and its largest is 0.22 eV. Its differences between related molecules are 17% off, and 5 of the 5 that are clearly not zero have the right sign. The other methods' mean errors are PBE0-D3(BJ) 11.1% on 14, r²SCAN-D4 15.0% on 14, B2GP-PLYP-D3(BJ) 5.4% on 14, CCSD(T) 1.2% on 14.", "On 16 measured thresholds of dissociative ionisation (of halomethanes, three hydrides and three carbonyls), ωB97M-V is off by a mean of 0.25 eV (2.1%), which passes the limit of 3% that was set beforehand, as do its trends. It had no case like this one, so this counts as unchecked.", "Vertical affinities and the other thresholds have no check of their own."], "check_of_the_search": "120 of these molecules, of up to 25 atoms, were drawn at random and calculated again from other starts, with twice the search. Of 63 main-group ones, 59 kept their ionisation energies and adiabatic affinity within 0.05 eV (about 0.5% of an ionisation energy), and in 1 a value changed by over 0.2 eV or only one search found the ion. Of 57 with a transition metal, 54 kept their ionisation energies and adiabatic affinity within 0.05 eV (about 0.5% of an ionisation energy), and in none a value changed by over 0.2 eV or only one search found the ion.", "check_in_a_second_code": "Psi4 1.11 repeated ωB97M-V's single points for 56 small molecules drawn at random, from its own first guess and with no search for the electronic state. Of 99 adiabatic ionisation energies and affinities, 88 agree within 0.02 eV (about 0.2% of an ionisation energy, or 1% of an affinity), and 9 differ by over 0.1 eV. In 8 of those Psi4's total energies are the higher, as they would be if it stopped in a higher state. The median difference is 0.3 meV. ", "doubts": ["Some of these results are doubtful; see the notes after them."], "ionisation": {"vertical_ionisation_energy": {"eV": {"ωB97M-V": 7.05, "PBE0-D3(BJ)": 7.29, "r²SCAN-D4": 7.36, "B2GP-PLYP-D3(BJ)": 7.4}, "agreement": "They agree on its sign, and span 0.35 eV (5% of ωB97M-V's).", "of_which_eV": {"spin–orbit": -0.04}}, "adiabatic_ionisation_energy": {"eV": {"ωB97M-V": 6.79, "PBE0-D3(BJ)": 7.12, "r²SCAN-D4": 7.22, "B2GP-PLYP-D3(BJ)": 7.22}, "agreement": "They agree on its sign, and span 0.43 eV (6% of ωB97M-V's).", "of_which_eV": {"zero-point": -0.01, "spin–orbit": -0.01}}, "the_ion's_relaxation_from_the_neutral's_structure_in_ωB97M-V_eV": -0.28, "the_orbital_that_is_emptied_in_ωB97M-V": {"percent_on": {"W 5d": 54, "O 2p": 24, "C 2p": 16}, "rms_radius_Å": 1.9, "without_that_electron_it_is_a": "doublet"}}, "attachment": {"vertical_electron_affinity": {"eV": {"ωB97M-V": 0.67, "PBE0-D3(BJ)": 0.79, "r²SCAN-D4": 0.83, "B2GP-PLYP-D3(BJ)": 0.69}, "agreement": "They agree on its sign, and span 0.16 eV (24% of ωB97M-V's).", "of_which_eV": {"spin–orbit": 0.0}}, "adiabatic_electron_affinity": {"eV": {"ωB97M-V": 0.99, "PBE0-D3(BJ)": 1.15, "r²SCAN-D4": 1.28, "B2GP-PLYP-D3(BJ)": 1.03}, "agreement": "They agree on its sign, and span 0.29 eV (29% of ωB97M-V's).", "of_which_eV": {"zero-point": 0.04, "spin–orbit": 0.01}}, "anion's_vertical_detachment_energy": {"eV": {"ωB97M-V": 1.49, "PBE0-D3(BJ)": 1.61, "r²SCAN-D4": 1.64, "B2GP-PLYP-D3(BJ)": 1.48}, "agreement": "They agree on its sign, and span 0.16 eV (11% of ωB97M-V's).", "of_which_eV": {"spin–orbit": 0.0}}, "the_ion's_relaxation_from_the_neutral's_structure_in_ωB97M-V_eV": -0.28, "the_extra_electron's_orbital_in_the_relaxed_anion_in_ωB97M-V": {"percent_on": {"C 2p": 41, "W 5d": 24, "O 2p": 16, "W 6s": 4, "C 2s": 4, "beyond the free atoms' filled and partly filled shells": 10}, "rms_radius_Å": 2.2, "without_that_electron_it_is_a": "singlet"}}, "breaking": {"a_threshold_is": "The least energy that an electron has to bring, for two parts at rest in their lowest forms. An ion can appear later than that, since no barrier or rate of breaking is calculated, and attachment happens only at the molecule's resonances, which aren't calculated either. A negative threshold means that the step gives out energy. To break a bond into neutrals or an ion pair, an electron usually has to excite the molecule first, which can take several eV more than the energy given. Only the breaks that are listed were calculated, and another, such as one within a ligand or the loss of H2 or HX, may need less.", "breaks": [{"parts": [{"species": "W(CO)3(thf)", "name": "tricarbonyl(tetrahydrofuran)tungsten", "spins": {"W(CO)3(thf)": "singlet", "W(CO)3(thf)⁺": "doublet", "W(CO)3(thf)⁻": "doublet"}, "in_ωB97M-V_eV": {"adiabatic ionisation energy": 6.57, "adiabatic electron affinity": 0.76}}, {"species": "CO", "name": "carbon monoxide", "spins": {"CO": "singlet", "CO⁺": "doublet"}, "in_ωB97M-V_eV": {"adiabatic ionisation energy": 14.21}, "notes": ["No form of CO⁻ was found that holds its electron and lies less than 1 eV above CO, in ωB97X-D3(BJ) and without zero-point energy."]}], "thresholds": [{"bond dissociation energy at 0 K": "W(CO)4(thf) → W(CO)3(thf) + CO", "eV": {"ωB97M-V": 1.78, "PBE0-D3(BJ)": 2.01, "r²SCAN-D4": 2.1, "B2GP-PLYP-D3(BJ)": 1.94}, "agreement": "They agree on its sign, and span 0.32 eV (18% of ωB97M-V's).", "of_which_eV": {"zero-point": -0.07, "spin–orbit": -0.01}}, {"dissociative ionisation": "e⁻ + W(CO)4(thf) → W(CO)3(thf)⁺ + CO + 2 e⁻", "eV": {"ωB97M-V": 8.36, "PBE0-D3(BJ)": 8.87, "r²SCAN-D4": 9.03, "B2GP-PLYP-D3(BJ)": 8.93}, "agreement": "They agree on its sign, and span 0.67 eV (8% of ωB97M-V's).", "of_which_eV": {"zero-point": -0.1, "spin–orbit": -0.03}, "dissociation_energy_of_W(CO)4(thf)⁺_into_these_in_ωB97M-V_eV": 1.57}, {"dissociative ionisation": "e⁻ + W(CO)4(thf) → W(CO)3(thf) + CO⁺ + 2 e⁻", "eV": {"ωB97M-V": 16.0, "PBE0-D3(BJ)": 15.99, "r²SCAN-D4": 15.93, "B2GP-PLYP-D3(BJ)": 15.97}, "agreement": "They agree on its sign, and span 0.07 eV (0% of ωB97M-V's).", "of_which_eV": {"zero-point": -0.07, "spin–orbit": -0.01}, "dissociation_energy_of_W(CO)4(thf)⁺_into_these_in_ωB97M-V_eV": 9.21}, {"dissociative attachment": "e⁻ + W(CO)4(thf) → W(CO)3(thf)⁻ + CO", "eV": {"ωB97M-V": 1.02, "PBE0-D3(BJ)": 1.11, "r²SCAN-D4": 1.11, "B2GP-PLYP-D3(BJ)": 1.06}, "agreement": "They agree on its sign, and span 0.09 eV (9% of ωB97M-V's).", "of_which_eV": {"zero-point": -0.1, "spin–orbit": -0.05}, "dissociation_energy_of_W(CO)4(thf)⁻_into_these_in_ωB97M-V_eV": 2.01}, {"ion pair": "e⁻ + W(CO)4(thf) → W(CO)3(thf)⁻ + CO⁺ + e⁻", "eV": {"ωB97M-V": 15.23, "PBE0-D3(BJ)": 15.09, "r²SCAN-D4": 14.94, "B2GP-PLYP-D3(BJ)": 15.08}, "agreement": "They agree on its sign, and span 0.29 eV (2% of ωB97M-V's).", "of_which_eV": {"zero-point": -0.09, "spin–orbit": -0.05}}]}, {"parts": [{"species": "W(CO)4", "name": "tetracarbonyltungsten", "spins": {"W(CO)4": "singlet", "W(CO)4⁺": "doublet", "W(CO)4⁻": "doublet"}, "in_ωB97M-V_eV": {"adiabatic ionisation energy": 7.83, "adiabatic electron affinity": 1.85}}, {"species": "THF", "name": "tetrahydrofuran", "spins": {"THF": "singlet", "THF⁺": "doublet"}, "in_ωB97M-V_eV": {"adiabatic ionisation energy": 9.22}, "notes": ["No form of THF⁻ was found that holds its electron and lies less than 1 eV above THF, in ωB97X-D3(BJ) and without zero-point energy."]}], "thresholds": [{"bond dissociation energy at 0 K": "W(CO)4(thf) → W(CO)4 + THF", "eV": {"ωB97M-V": 1.55, "PBE0-D3(BJ)": 1.53, "r²SCAN-D4": 1.59, "B2GP-PLYP-D3(BJ)": 1.73}, "agreement": "They agree on its sign, and span 0.20 eV (13% of ωB97M-V's).", "of_which_eV": {"zero-point": -0.06, "spin–orbit": -0.02}}, {"dissociative ionisation": "e⁻ + W(CO)4(thf) → W(CO)4⁺ + THF + 2 e⁻", "eV": {"ωB97M-V": 9.39, "PBE0-D3(BJ)": 9.76, "r²SCAN-D4": 9.95, "B2GP-PLYP-D3(BJ)": 10.04}, "agreement": "They agree on its sign, and span 0.65 eV (7% of ωB97M-V's).", "of_which_eV": {"zero-point": -0.08, "spin–orbit": -0.04}, "dissociation_energy_of_W(CO)4(thf)⁺_into_these_in_ωB97M-V_eV": 2.6}, {"dissociative ionisation": "e⁻ + W(CO)4(thf) → W(CO)4 + THF⁺ + 2 e⁻", "eV": {"ωB97M-V": 10.77, "PBE0-D3(BJ)": 10.58, "r²SCAN-D4": 10.5, "B2GP-PLYP-D3(BJ)": 11.05}, "agreement": "They agree on its sign, and span 0.55 eV (5% of ωB97M-V's).", "of_which_eV": {"zero-point": -0.15, "spin–orbit": -0.02}, "dissociation_energy_of_W(CO)4(thf)⁺_into_these_in_ωB97M-V_eV": 3.98}, {"dissociative attachment": "e⁻ + W(CO)4(thf) → W(CO)4⁻ + THF", "eV": {"ωB97M-V": -0.3, "PBE0-D3(BJ)": -0.5, "r²SCAN-D4": -0.57, "B2GP-PLYP-D3(BJ)": -0.25}, "agreement": "They agree on its sign, and span 0.32 eV (107% of ωB97M-V's).", "of_which_eV": {"zero-point": -0.09, "spin–orbit": -0.04}, "dissociation_energy_of_W(CO)4(thf)⁻_into_these_in_ωB97M-V_eV": 0.69}, {"ion pair": "e⁻ + W(CO)4(thf) → W(CO)4⁻ + THF⁺ + e⁻", "eV": {"ωB97M-V": 8.92, "PBE0-D3(BJ)": 8.55, "r²SCAN-D4": 8.35, "B2GP-PLYP-D3(BJ)": 9.07}, "agreement": "They agree on its sign, and span 0.72 eV (8% of ωB97M-V's).", "of_which_eV": {"zero-point": -0.18, "spin–orbit": -0.04}}]}], "notes": ["In ωB97M-V the lowest dissociative ionisation here is e⁻ + W(CO)4(thf) → W(CO)3(thf)⁺ + CO + 2 e⁻, at 8.36 eV. It's the lowest in the other methods too.", "In ωB97M-V the lowest dissociative attachment here is e⁻ + W(CO)4(thf) → W(CO)4⁻ + THF, at -0.30 eV. It's the lowest in the other methods too."]}, "structures": [{"species": "W(CO)4(thf)", "spin": "singlet", "in_ωB97X-D3(BJ)": {"parts": [{"part": "W", "count": 1, "Hirshfeld_charge_e": 0.12}, {"part": "CO", "count": 2, "distances_Å": {"W–C": 2.04}, "Hirshfeld_charge_e": -0.07}, {"part": "CO", "count": 2, "distances_Å": {"W–C": 1.948}, "Hirshfeld_charge_e": -0.15}, {"part": "thf", "count": 1, "distances_Å": {"W–O": 2.196}, "Hirshfeld_charge_e": 0.32}], "angles_degrees": {"C–W–C": [86, 87, 170], "C–W–O": [95, 137]}, "zero_point_energy_eV": 4.175, "atoms_Å": "W 0.000 0.000 0.000; C -1.546 -1.185 0.607; O -2.399 -1.918 0.842; C -0.795 -0.077 -1.777; O -1.296 -0.074 -2.822; C 0.916 -1.649 -0.486; O 1.486 -2.629 -0.725; C 1.558 0.982 -0.878; O 2.428 1.452 -1.464; C -0.901 2.495 3.630; C 0.583 2.826 3.446; C 0.827 2.437 1.997; O -0.082 1.321 1.752; C -1.045 1.202 2.842; H -1.192 2.370 4.682; H -1.531 3.284 3.190; H 0.819 3.883 3.634; H 1.202 2.212 4.119; H 1.846 2.088 1.784; H 0.563 3.240 1.292; H -0.770 0.314 3.432; H -2.035 1.048 2.395"}}, {"species": "W(CO)4(thf)⁺", "spin": "doublet", "⟨S²⟩_in_ωB97M-V": 0.76, "spins_relaxed": ["doublet", "quartet"], "starts_relaxed": {"by the learned potential": 48, "by DFT": 5}, "in_ωB97X-D3(BJ)": {"parts": [{"part": "W", "count": 1, "Hirshfeld_charge_e": 0.31, "Hirshfeld_spin": 0.62}, {"part": "CO", "count": 2, "distances_Å": {"W–C": 2.016}, "Hirshfeld_charge_e": 0.07, "Hirshfeld_spin": 0.18}, {"part": "CO", "count": 2, "distances_Å": {"W–C": 2.07}, "Hirshfeld_charge_e": 0.06, "Hirshfeld_spin": 0.01}, {"part": "thf", "count": 1, "distances_Å": {"W–O": 2.117}, "Hirshfeld_charge_e": 0.43, "Hirshfeld_spin": 0.01}], "angles_degrees": {"C–W–C": [87, 89, 90, 178], "C–W–O": [91, 136, 137]}, "zero_point_energy_eV": 4.166, "atoms_Å": "W 0.000 0.000 0.000; C 1.284 -1.171 -1.023; O 1.969 -1.853 -1.623; C -0.072 -1.418 1.506; O -0.044 -2.201 2.328; C 0.151 1.410 -1.506; O 0.301 2.174 -2.332; C 1.623 0.804 0.886; O 2.509 1.291 1.411; C -4.245 1.267 -0.051; C -4.407 -0.187 0.399; C -3.029 -0.529 0.930; O -2.099 0.264 0.088; C -2.868 1.269 -0.686; H -5.018 1.585 -0.764; H -4.274 1.950 0.812; H -4.665 -0.836 -0.453; H -5.179 -0.315 1.170; H -2.748 -1.583 0.821; H -2.875 -0.200 1.968; H -2.332 2.222 -0.604; H -2.876 0.925 -1.731"}}, {"species": "W(CO)4(thf)⁻", "spin": "doublet", "⟨S²⟩_in_ωB97M-V": 0.77, "spins_relaxed": ["doublet", "quartet"], "starts_relaxed": {"by the learned potential": 27, "by DFT": 4}, "in_ωB97X-D3(BJ)": {"parts": [{"part": "W", "count": 1, "Hirshfeld_charge_e": -0.03, "Hirshfeld_spin": 0.39}, {"part": "CO", "count": 2, "distances_Å": {"W–C": 2.028}, "Hirshfeld_charge_e": -0.28, "Hirshfeld_spin": 0.29}, {"part": "CO", "count": 1, "distances_Å": {"W–C": 1.93}, "Hirshfeld_charge_e": -0.31, "Hirshfeld_spin": -0.04}, {"part": "CO", "count": 1, "distances_Å": {"W–C": 1.945}, "Hirshfeld_charge_e": -0.26, "Hirshfeld_spin": 0.03}, {"part": "thf", "count": 1, "distances_Å": {"W–O": 2.338}, "Hirshfeld_charge_e": 0.15, "Hirshfeld_spin": 0.04}], "angles_degrees": {"C–W–C": [87, 89, 98, 164], "C–W–O": [90, 96, 176]}, "zero_point_energy_eV": 4.131, "atoms_Å": "W 0.000 0.000 0.000; C -1.427 -1.163 0.850; O -2.246 -1.863 1.310; C -1.132 0.961 -1.233; O -1.818 1.524 -2.007; C 0.227 -1.340 -1.391; O 0.352 -2.138 -2.240; C 1.770 0.825 -0.545; O 2.795 1.273 -0.893; C -1.371 2.919 3.235; C -0.120 3.671 2.716; C 0.331 2.839 1.509; O -0.185 1.528 1.760; C -1.505 1.727 2.279; H -1.220 2.576 4.270; H -2.277 3.544 3.220; H -0.340 4.709 2.425; H 0.666 3.700 3.485; H 1.418 2.748 1.390; H -0.099 3.208 0.561; H -1.817 0.787 2.752; H -2.183 1.940 1.435"}}], "notes_on_the_results": {"doubts": ["ωB97M-V lies 0.52 eV outside the other functionals' range for e⁻ + W(CO)4(thf) → W(CO)3(thf)⁺ + CO + 2 e⁻ (and over 0.3 eV for the adiabatic ionisation energy and 1 more threshold), so the main value is unsure. In smaller compounds of transition metals where it did so, CCSD(T) usually lay towards the others."]}, "run_times": ["ωB97X-D3(BJ) relaxations of a neutral species, with its vibrations, and its single points in four functionals and with spin–orbit coupling, and its ions at that structure, its Hartree–Fock orbitals and its dipole in small fields, in PySCF, 2 runs (20 to 22 atoms): 2,450 to 2,768 s each on 16 vCPUs (AMD EPYC).", "search over the ions' shapes, conformers and spins, with the learned potential OrbMol-v2, 4 runs (9 to 22 atoms): 40 to 228 s each on 4 vCPUs (AMD EPYC).", "ωB97X-D3(BJ) relaxations of a cation, with its vibrations, and its single points in four functionals and with spin–orbit coupling, in PySCF, 2 runs (20 to 22 atoms): 2,566 to 3,202 s each on 16 vCPUs (AMD EPYC, Intel Xeon).", "ωB97X-D3(BJ) relaxations of an anion, with its vibrations, and its single points in four functionals and with spin–orbit coupling, in PySCF, 2 runs (20 to 22 atoms): 2,689 to 5,072 s each on 16 vCPUs (AMD EPYC).", "search over shapes, conformers and spins, with the learned potential OrbMol-v2 (20 atoms): 132 s on 4 vCPUs (AMD EPYC).", "ωB97X-D3(BJ) relaxations of a neutral species, with its vibrations, and its single points in four functionals and with spin–orbit coupling, and its ions at that structure, its Hartree–Fock orbitals and its dipole in small fields, in PySCF, 2 runs (2 to 13 atoms): 21 to 278 s each on 4 vCPUs (AMD EPYC).", "ωB97X-D3(BJ) relaxations of a cation, with its vibrations, and its single points in four functionals and with spin–orbit coupling, in PySCF, 2 runs (2 to 13 atoms): 26 to 252 s each on 4 vCPUs (AMD EPYC).", "ωB97X-D3(BJ) relaxations of an anion, in PySCF, 2 runs (2 to 13 atoms): 14 to 40 s each on 4 vCPUs (AMD EPYC, Intel Xeon).", "ωB97X-D3(BJ) relaxations of a neutral species, with its vibrations, and its single points in four functionals and with spin–orbit coupling, and its ions at that structure, its Hartree–Fock orbitals and its dipole in small fields, in PySCF (9 atoms): 1,508 s on 8 vCPUs (AMD EPYC).", "ωB97X-D3(BJ) relaxations of a cation, with its vibrations, and its single points in four functionals and with spin–orbit coupling, in PySCF (9 atoms): 2,378 s on 8 vCPUs (AMD EPYC).", "ωB97X-D3(BJ) relaxations of an anion, with its vibrations, and its single points in four functionals and with spin–orbit coupling, in PySCF (9 atoms): 2,426 s on 8 vCPUs (AMD EPYC)."]}